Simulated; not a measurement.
{"formula": "Tb2RuB6", "space_group": "Pbam", "property": "surface energy and work function", "of": {"face": "(1 0 0)", "terminations": ["Tb (out of TbB), with B at 0.37 Å and TbB at 1.02 Å beneath it as cut", "B, with B (out of TbB) at 0.63 Å and B at 1.17 Å beneath it as cut"]}, "method": {"name": "r²SCAN on a slab", "program": "our DFT code", "known_error": "In our r²SCAN tests, work functions were 0.2 eV too low on average and up to 0.7 (37 faces of 16 crystals), and five elements' mean surface energies within 21% of measurement; compounds' are untested."}, "notes": ["The surface stress is rough: in our test on one face of a metal, it went from 0.8 to 1.9 N/m with the mesh and the thickness.", "The cut isn't flat, but goes round some atoms.", "The cut breaks 47.2 Tb–B (2.61 to 2.81 Å), 9.4 Tb–Ru (2.86 to 3.07 Å), 7.1 B–B (1.85 to 1.89 Å) and 7.1 Tb–Tb (3.47 to 3.51 Å) bonds per nm², for the two new faces together.", "The slab's two sides differ, so its energy and stress are their means, and any pair of numbers is in the order of the terminations.", "The slab is bare and stoichiometric. A learned potential (PET-OMat) chose its cut and starting positions, from which r²SCAN relaxed it, with its middle held. A reconstruction may have been missed, and no other thickness was tried.", "The remaining notes are on the crystal's structure and ground state.", "Tb is calculated as trivalent, with its 4f electrons held in the core, so their moment and levels are left out. Its PAW file is pslibrary's, regenerated with an added f projector that was set by agreement with VASP."], "structure": {"cell": {"a": 9.169, "b": 11.527, "c": 3.676}, "sites": [["Tb", "4g", 0.056, 0.1272, 0], ["Tb", "4g", 0.1766, 0.4138, 0], ["Ru", "4g", 0.1379, 0.6786, 0], ["B", "4h", 0.0152, 0.2871, 0.5], ["B", "4h", 0.054, 0.5677, 0.5], ["B", "4h", 0.1129, 0.9687, 0.5], ["B", "4h", 0.1327, 0.814, 0.5], ["B", "4h", 0.2099, 0.2328, 0.5], ["B", "4h", 0.2468, 0.5802, 0.5]], "relaxed_in": "r²SCAN", "starting_structure": "a calculated one from the Materials Project", "slab": {"atoms": 72, "thickness_A": 18.3, "surface_cell": {"a": 3.68, "b": 11.53, "gamma": 90.0}}}, "values": {"mean_surface_energy_J_per_m2": 2.78, "work_function_eV": [3.06, 4.72], "mean_tensile_surface_stress_averaged_over_directions_N_per_m": 1.8, "outer_atoms_move_out_from_slab_middle_A": [{"Tb": 0.16}, {"B": -0.44}]}, "ground_state": {"method": "r²SCAN", "program": "our DFT code", "energy_above_hull_meV_per_atom": 0, "magnetic_order_without_4f_moments": "none"}, "run_times": {"this_property": ["The learned potential PET-OMat, first guess at the structure, which DFT may not use (36 atoms): 9 s on 4 vCPUs (Intel Xeon).", "The learned potential PET-OMat, screening and relaxations of candidate slabs, 4 runs: from 47 s (at most 112 atoms, 1 face) to 8.4 min (at most 200 atoms, 7 faces) on 16 vCPUs, summing to 15 min.", "Our DFT code, r²SCAN relaxation in a fixed cell, 3 runs (cell with vacuum): from 58 s (36 atoms, 40 k-points, 7 steps) to 5.4 min (180 atoms, 8 k-points, 9 steps) on 16 vCPUs, summing to 11 min.", "Our DFT code, r²SCAN single point, 6 runs: from 27 s (36 atoms, 90 k-points, cell with vacuum) to 2.0 min (180 atoms, 18 k-points, cell with vacuum) on 16 vCPUs, summing to 9.3 min.", "Together these used 9.5 vCPU-hours.", "These runs were for 3 cuts of its faces together."]}}